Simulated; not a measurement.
{"formula": "SrPdGa", "space_group": "P-6m2", "property": "relaxed structure and formation energy", "method": {"name": "r²SCAN", "program": "dft", "known_error": "On alloys and other crystals with few anions or none in our tests, it missed measured formation enthalpies by 0.05 eV per atom and volumes by 1.5% on average. Its competing phases and elements may have used any of our builds. Put on one zero, their energies agreed within 0.13 meV per atom in nine of ten, but about one magnetic run in fifty ended in another state."}, "notes": ["A learned potential took the relaxation's first steps, and DFT finished it. No distortion of lower symmetry was looked for, except any that an order of spins or orbitals brings, so the crystal may be unstable against one.", "The hull is built from a list of measured and predicted phases of these elements, in the same method. Most of those were relaxed by a learned potential and then loosely by DFT, which in a few left the potential's cell as it was.", "In our tests the cohesive energies of 22 transition metals missed by 0.4 eV per atom on average, and a compound carries its elements' errors in proportion.", "The states at the Fermi level are averaged over about 0.1 eV.", "The formation energy is relative to fcc Sr (ferromagnetic in r²SCAN, unlike the real metal; the moments lower that metal by about 8 meV per Sr atom), fcc Pd (ferromagnetic in r²SCAN, unlike the real metal; the moments lower that metal by about 10 meV per Pd atom) and α-Ga."], "values": {"formation_energy_eV_per_atom": -0.681, "energy_above_hull_meV_per_atom": 39, "cohesive_energy_eV_per_atom": 3.59, "band_gap_eV": 0.0, "states_at_fermi_level_per_eV_per_atom": 0.7, "unenhanced_sommerfeld_coefficient_mJ_per_K2_per_mol_of_atoms": 1.64, "density_g_per_cm3": 5.93, "volume_Å3_per_atom": 24.6, "magnetic_order": "none", "dimensions_of_bonding": 3, "is_polar": false, "nearest_neighbours_Å": {"Pd–Ga": 2.51, "Sr–Pd": 3.37}, "neighbours": {"Sr": "6 Pd at 3.37 Å and 6 Ga at 3.37 Å", "Pd": "3 Ga at 2.51 Å and 6 Sr at 3.37 Å", "Ga": "3 Pd at 2.51 Å and 6 Sr at 3.37 Å"}, "lowest_mixture_of_other_formulas": [{"formula": "Sr3Pd3Ga2", "space_group": "Pnma", "share_of_atoms": 0.667, "formation_energy_eV_per_atom": -0.717, "structure_is_from": "Alexandria"}, {"formula": "SrGa2", "space_group": "P6/mmm", "share_of_atoms": 0.167, "formation_energy_eV_per_atom": -0.602, "structure_is_from": "the Materials Project"}, {"formula": "SrPd3Ga2", "space_group": "P6/mmm", "share_of_atoms": 0.167, "formation_energy_eV_per_atom": -0.812, "structure_is_from": "OQMD"}], "energy_above_that_mixture_meV_per_atom": 33}, "structure": {"cell": {"a": 4.345, "c": 4.515}, "sites": [["Sr", "1a", 0, 0, 0], ["Pd", "1d", "1/3", "2/3", 0.5], ["Ga", "1f", "2/3", "1/3", 0.5]], "relaxed_in": "r²SCAN", "before_relaxation": {"source": "a calculated one from the Alexandria database", "space_group": "P-6m2", "cell": {"a": 4.398, "c": 4.489}, "sites": [["Sr", "1a", 0, 0, 0], ["Pd", "1d", "1/3", "2/3", 0.5], ["Ga", "1f", "2/3", "1/3", 0.5]]}}, "notes_on_the_results": {"notes": ["The crystal lies 39 meV per atom above another structure of this formula, one built by analogy with a form of LaNiGa, in space group P2_1/c. That structure has a formation energy of −0.720 eV per atom and 24.0 Å³ per atom, and is listed with 12 atoms in its primitive cell. On its own mesh of k-points, that structure's gap is zero in r²SCAN.", "No lower state came from starting with parallel spins. The first, coarse run had moments, which died in the relaxation."]}, "run_times": {"relaxation_and_ground_state": ["The learned potential PET-MAD, first guess at the structure, which DFT may not use (3 atoms): 16 s on 4 vCPUs (AMD EPYC).", "r²SCAN single point, 4 runs (3 atoms): from 9 s (8×8×8 k-mesh, light settings) to 15 s (8×8×8 k-mesh, spin-polarised, light settings) on 4 vCPUs (Intel Xeon), summing to 48 s.", "r²SCAN relaxation (3 atoms, 648 k-points, spin-polarised, 6 steps): 33 s on 4 vCPUs (Intel Xeon).", "r²SCAN relaxation (3 atoms, 15×15×15 k-mesh, 5 steps): 8 s on 16 vCPUs (AMD EPYC).", "r²SCAN single point with band energies (3 atoms, 9×9×9 k-mesh, bands at 236 k-points): 14 s on 4 vCPUs (Intel Xeon).", "Together these used 9.5 vCPU-minutes."]}}